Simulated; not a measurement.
{"formula": "Sc2PdPt3Si4", "space_group": "P-4m2", "property": "plasma frequency and Fermi velocity", "method": {"name": "r²SCAN", "program": "The DFT code and BoltzTraP2 26.3.1", "known_error": "In our tests on 28 metals, its plasma frequencies missed the measured ones by 13% in the median and were mostly too high, most of all in the magnets Fe and FeSn, at 1.7 and 2.6 times the measured."}, "notes": ["BoltzTraP2 interpolated the bands from 765 irreducible k-points. The sums over the Fermi surface are at 300 K, without spin–orbit coupling. The plasma frequency is Drude's, unscreened. All electrons are taken to have one mean free path λ, which isn't calculated. Correlations that make electrons heavier are left out."], "values": {"plasma_frequency_eV": 4.55, "rms_fermi_velocity_1e5_m_per_s": 5.18, "resistivity_times_mean_free_path_1e-16_ohm_m2": 13.2, "lowest_plasma_frequency_eV": 4.31, "highest_plasma_frequency_eV": 4.66, "resistivity_times_mean_free_path_along_best_axis_1e-16_ohm_m2": 12.3, "resistivity_times_mean_free_path_along_worst_axis_1e-16_ohm_m2": 15.5}, "structure": {"cell": {"a": 4.004, "c": 10.132}, "sites": [["Sc", "2g", 0, 0.5, 0.2441], ["Pd", "1a", 0, 0, 0], ["Pt", "1b", 0.5, 0.5, 0], ["Pt", "2g", 0, 0.5, 0.6319], ["Si", "1c", 0.5, 0.5, 0.5], ["Si", "1d", 0, 0, 0.5], ["Si", "2g", 0, 0.5, 0.8623]], "relaxed_in": "r²SCAN", "starting_structure": "a calculated one from the Alexandria database"}, "ground_state": {"method": "r²SCAN", "program": "dft", "energy_above_hull_meV_per_atom": 23, "magnetic_order": "none"}, "notes_on_the_results": {"notes": ["The plasma frequency is 4.66 eV in the ab plane and 4.31 along c, with a root mean square of 4.55. On their own k-mesh, these sums have 0.48 states per eV and atom at the Fermi level.", "The resistivity times λ is 12.3 × 10⁻¹⁶ Ω m² in the ab plane and 15.5 along c, with a harmonic mean of 13.2."]}, "run_times": {"this_property": ["r²SCAN single point with band energies (10 atoms, 294 k-points, bands at 56 k-points): 24 s on 4 vCPUs (AMD EPYC).", "r²SCAN single point with band energies, 6 runs (10 atoms, 294 k-points): from 11 s (bands at 135 k-points) to 29 s (bands at 765 k-points) on 16 vCPUs (AMD EPYC), summing to 2.2 min.", "BoltzTraP2, band interpolation and Boltzmann transport, 4 runs (10 atoms, 6 bands): from 5 s (56 irreducible k-points) to 8 s (765 irreducible k-points) on 4 vCPUs (AMD EPYC), summing to 23 s.", "Together these used 38 vCPU-minutes."]}}